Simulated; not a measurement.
{"molecule": "P2H4", "what": "The cross section and rate for the ionisation of diphosphane by electrons, with its polarisability, in the gas", "formula": "H4P2", "smiles": "PP", "about": "Each species is calculated as one molecule in vacuum, in its lowest form found. Molecules are chosen to fill series, and some have never been made.", "series": ["The ions of the hydrides E2H4 of groups 14 and 15, in the gas"], "method": {"structure": "The lowest form found of the neutral, a singlet, from starts that the learned potential OrbMol-v2 proposed. It was relaxed in ωB97X-D3(BJ), in PySCF.", "cross_section": "The binary-encounter-Bethe (BEB) model of Kim and Rudd (Phys. Rev. A 50, 3954), a formula with no fitted constant, on the binding and kinetic energies of Hartree–Fock orbitals from PySCF 2.15.1. Those are in def2-TZVP. The level with the largest share (96%) of the orbital that ωB97X-D3(BJ)'s ion lacks is moved to ωB97M-V's vertical ionisation energy, as is any that lies above that, and the others keep Hartree–Fock's energies, which are often too deep. The rates depend strongly on those levels, so they're rougher than the peak. It's the total over all the ions that a collision gives, but leaves out excitation followed by autoionisation. Orbitals of like energies are listed together. Atoms beyond Ne have that basis uncontracted, and SBKJC core potentials, after Huo and Kim (Chem. Phys. Lett. 319, 576). Ionisation from those cores is left out.", "on_G₀W₀'s_levels": "The same sum, on ωB97X-D3(BJ)'s orbitals in that basis, with their binding energies from PySCF's G₀W₀ (density-fitted, by analytic continuation), and with no level moved. Each estimates a band of the photoelectron spectrum, without spin–orbit coupling, though beyond about 20 eV a real band often breaks up into satellites. Levels that DFT puts deeper than 40 eV only keep DFT's energies, and are marked so. A level's make-up is Löwdin's, in the free atoms' orbitals.", "dipole_and_polarisability": "ωB97M-V without its VV10 term, in PySCF, with all electrons in x2c-TZVPPall and diffuse functions. The polarisability is the electronic part alone, from the dipole in small static fields."}, "checks_against_measurements": ["On 13 measured peak cross sections of main-group molecules (etchants, CO2 and halides of Si, Ga, Ge and Sn), BEB on Hartree–Fock's levels is off by a mean of 1.54 Å² (20.6%), and it misses the limits that were set beforehand (20% in values, 50% in their differences, and 85% of those with the right sign). Its mean signed error is -9.8%, and its largest is 3.71 Å². Its differences between related molecules are 38% off, and 10 of the 11 that are clearly not zero have the right sign. On those 13, BEB on G₀W₀'s levels is off by 22.7%, and misses the limits too. On 7 more (alcohols, oxides of nitrogen and C2H2), which are too few to judge, the two are off by 12.5% and 20.6%, or 16.1% and 19.5% with a rough value for SiMe4.", "The rates, and the cross sections away from the peak, aren't checked.", "On 240 measured photoelectron bands up to 20 eV, of 50 small closed-shell molecules with no metal (matched in order), G₀W₀ is off by a mean of 0.24 eV (1.6%) and at most 1.0 eV, which passes the limit of 3% that was set beforehand. On 58 measured first bands of closed shells, many with heavy atoms, G₀W₀ is off by a mean of 0.15 eV (1.3%) and at most 0.5 eV, which passes the limit of 3% that was set beforehand. Radicals' aren't checked.", "On 16 measured polarisabilities (of hydrides, halides, three metallocenes and OsO4), ωB97M-V is off by a mean of 0.31 Å³ (3.6%), which passes the limit of 6% that was set beforehand, as do its trends. Its mean signed error is -2.2%, and its largest is 0.93 Å³. Its differences between related molecules are 11% off, and 23 of the 23 that are clearly not zero have the right sign."], "vertical_ionisation_energy_eV": {"ωB97M-V": 9.73, "PBE0-D3(BJ)": 9.6, "r²SCAN-D4": 9.54, "B2GP-PLYP-D3(BJ)": 9.66, "CCSD(T)": 9.78}, "Hartree–Fock_orbitals_[binding_eV,kinetic_eV,electrons]": [[9.9, 14.7, 2, "moved to the ionisation energy"], [10.5, 15.5, 2], [13.0, 17.4, 2], [14.8, 15.7, 4], [21.2, 11.9, 2], [24.7, 8.6, 2]], "BEB_cross_section_Å²": {"10 eV": 0.0561, "12 eV": 0.739, "15 eV": 2.0, "20 eV": 4.29, "30 eV": 7.08, "50 eV": 8.81, "70 eV": 8.81, "100 eV": 8.14, "200 eV": 5.97, "500 eV": 3.29, "1000 eV": 1.94}, "its_peak": {"eV": 59, "Å²": 8.9}, "BEB_rate_coefficient_for_Maxwellian_electrons_m³_per_s": {"kT = 2 eV": {"value": 3.5e-16, "with_the_methods'_highest_and_lowest_ionisation_energies": [3.4e-16, 3.8e-16]}, "kT = 3 eV": {"value": 2.7e-15, "with_the_methods'_highest_and_lowest_ionisation_energies": [2.6e-15, 2.8e-15]}, "kT = 5 eV": {"value": 1.6e-14, "with_the_methods'_highest_and_lowest_ionisation_energies": [1.6e-14, 1.6e-14]}, "kT = 10 eV": {"value": 7.3e-14, "with_the_methods'_highest_and_lowest_ionisation_energies": [7.3e-14, 7.4e-14]}}, "on_G₀W₀'s_levels": {"G₀W₀_levels_[binding_eV,kinetic_eV,electrons,make-up]": [[9.8, 14.9, 2, "84% P 3p"], [10.3, 15.8, 2, "68% P 3p"], [12.5, 17.5, 2, "60% P 3p, 34% H 1s"], [14.1, 15.5, 4, "52% P 3p, 44% H 1s"], [19.1, 12.0, 2, "51% P 3s, 36% H 1s"], [21.7, 8.6, 2, "66% P 3s, 25% H 1s"]], "BEB_cross_section_Å²": {"10 eV": 0.0313, "12 eV": 0.735, "15 eV": 2.17, "20 eV": 4.59, "30 eV": 7.65, "50 eV": 9.41, "70 eV": 9.36, "100 eV": 8.61, "200 eV": 6.29, "500 eV": 3.46, "1000 eV": 2.04}, "its_peak": {"eV": 58, "Å²": 9.49}, "BEB_rate_coefficient_for_Maxwellian_electrons_m³_per_s": {"kT = 2 eV": 3.6e-16, "kT = 3 eV": 2.8e-15, "kT = 5 eV": 1.7e-14, "kT = 10 eV": 7.8e-14}, "agreement": "Its first level, at 9.84 eV, is 1% above ωB97M-V's vertical ionisation energy. Its peak is 7% above that on Hartree–Fock's levels, and its rate at kT = 3 eV is 5% above theirs."}, "in_ωB97M-V": {"dipole_moment_D": 0.9, "mean_polarisability_Å³": 8.59}, "atoms_in_ωB97X-D3(BJ)_Å": "P 0.000 0.000 0.000; P 1.790 1.153 -0.548; H 0.388 -0.461 1.279; H -0.718 1.112 0.497; H 2.565 0.023 -0.896; H 2.383 1.304 0.727", "run_times": ["ωB97X-D3(BJ) relaxations of a neutral species, with its vibrations, and its single points in four functionals and with spin–orbit coupling, and its ions at that structure, its Hartree–Fock orbitals and its dipole in small fields, in PySCF (6 atoms): 143 s on 4 vCPUs (AMD EPYC).", "ωB97X-D3(BJ) single points of a neutral and its cation, with the neutral's Hartree–Fock orbitals and G0W0 levels, in PySCF (6 atoms): 12 s on 4 vCPUs (AMD EPYC)."]}